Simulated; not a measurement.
{"formula": "C22H24CoN4O8", "space_group": "P-1", "property": "band gap", "method": {"name": "HSE06, without phonons or spin–orbit coupling", "program": "dft", "known_error": "In our tests on 44 magnetic insulators of 3d metals, HSE06 missed the measured gap, mostly an edge of absorption, by 0.7 eV on average, and was usually too wide."}, "notes": ["The least direct gap is taken within one spin.", "Excitations within a partly filled d shell can absorb light far below this gap.", "Coordinates of k are in the reciprocal axes of the conventional cell.", "The remaining notes are on the crystal's structure and ground state.", "r²SCAN+rVV10 can choose the wrong magnetic order, or give one to a crystal that really has none."], "caution": "The crystal's structure or ground state is in some doubt; see the notes after the results.", "structure": {"cell": {"a": 7.286, "b": 8.823, "c": 9.205, "alpha": 79.23, "beta": 80.43, "gamma": 70.46}, "sites": [["N", "2i", 0.1507, 0.9506, 0.7898], ["N", "2i", 0.297, 0.7894, 0.6162], ["H", "2i", 0.047, 0.295, 0.7031], ["H", "2i", 0.0469, 0.5987, 0.0448], ["H", "2i", 0.1117, 0.4098, 0.4385], ["H", "2i", 0.2354, 0.6935, 0.8427], ["H", "2i", 0.2322, 0.4396, 0.0492], ["H", "2i", 0.2134, 0.7066, 0.1069], ["H", "2i", 0.2666, 0.2338, 0.2477], ["H", "2i", 0.2785, 0.7262, 0.3476], ["H", "2i", 0.3712, 0.7953, 0.0666], ["H", "2i", 0.3684, 0.9343, 0.31], ["H", "2i", 0.3876, 0.0575, 0.9089], ["H", "2i", 0.4563, 0.4728, 0.2464], ["Co", "1a", 0, 0, 0], ["C", "2i", 0.115, 0.2164, 0.6188], ["C", "2i", 0.1516, 0.2795, 0.4712], ["C", "2i", 0.1682, 0.0477, 0.6541], ["C", "2i", 0.2287, 0.8001, 0.7616], ["C", "2i", 0.2414, 0.1789, 0.3615], ["C", "2i", 0.2589, 0.9478, 0.5428], ["C", "2i", 0.3003, 0.1681, 0.9588], ["C", "2i", 0.2982, 0.011, 0.3952], ["C", "2i", 0.3778, 0.6287, 0.4136], ["C", "2i", 0.3987, 0.6431, 0.5574], ["C", "2i", 0.4791, 0.4856, 0.3562], ["O", "2i", 0.1208, 0.1868, 0.9961], ["O", "2i", 0.156, 0.5333, 0.1006], ["O", "2i", 0.2299, 0.8141, 0.1001], ["O", "2i", 0.386, 0.2648, 0.9744]], "relaxed_in": "r²SCAN+rVV10", "starting_structure": "a measured one from the Crystallography Open Database"}, "values": {"band_gap_eV": 3.96, "gap_type": "indirect", "valence_top_at": "Γ", "conduction_bottom_at": "zone-boundary point k = (0, 0, 0.5)", "least_direct_gap_eV": 4.01, "least_direct_gap_at": "zone-boundary point k = (0, 0, 0.5)"}, "ground_state": {"method": "r²SCAN+rVV10", "program": "dft", "energy_above_hull_meV_per_atom": 158, "band_gap_eV": 1.82, "magnetic_order": "ferromagnetic", "kind_of_order_is_decided_in_this_method": false}, "notes_on_the_results": {"notes": ["Both edges belong to the minority spin.", "The remaining notes are on the crystal's structure and ground state.", "Its volume ends 6% smaller than in the measured structure from which it began. The calculation leaves out thermal and zero-point expansion.", "The magnetic order is undecided, since the lowest states are too close to rank with confidence. The spins lie 7.3 Å or more apart and hardly couple, so they would be paramagnetic at all but the lowest temperatures."]}, "run_times": {"this_property": ["HSE06 single point with band energies (59 atoms, 12 k-points, bands at 6 k-points, spin-polarised): 2.0 min on 16 vCPUs (AMD EPYC)."]}}